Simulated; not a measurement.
{"formula": "Li2O2", "space_group": "P6_3/mmc", "property": "Seebeck coefficient against doping and temperature", "of": {"carriers": "holes"}, "method": {"name": "Boltzmann equation at a constant relaxation time, on HSE06's bands with spin–orbit coupling, as our own script fitted them to its levels and r²SCAN's", "program": "The DFT code and BoltzTraP2 26.3.1", "known_error": "In our only tests with gaps over 1 eV in r²SCAN, on three oxides and TiCoSb, whose gaps reach 2.2 eV, it fell short of all 14 measured coefficients, typically by a third."}, "notes": ["BoltzTraP2 interpolated the bands from 134 k-points that symmetry leaves distinct, and misses further points near the edges by about 1 meV.", "Each mass is that of one parabolic band with as many holes and the same conductivity or Seebeck coefficient.", "The values without an axis are for grains of all orientations side by side.", "While one sign of carrier conducts, the coefficient depends on how the relaxation time changes with energy, and not on its length. The second set of values has scattering in proportion to the density of states, which in doped crystals missed measurements by more, nearly always falling short, and sometimes had the wrong sign.", "Doping only moves the Fermi level in the static crystal's bands, which is crude at 10²¹ per cm³. Phonon drag and polarons are left out, and whether the crystal can be so doped or so heated isn't calculated.", "The remaining notes are on the crystal's structure and ground state.", "The gap in r²SCAN is typically 20 to 30% too narrow, by our tests."], "caution": "Some of these results are doubtful; see the notes after them.", "structure": {"cell": {"a": 3.112, "c": 7.595}, "sites": [["Li", "2a", 0, 0, 0], ["Li", "2c", "1/3", "2/3", 0.25], ["O", "4f", "1/3", "2/3", 0.6494]], "relaxed_in": "r²SCAN", "starting_structure": "a calculated one from the Materials Project"}, "values": {"net_doping_per_cm3": [1e+18, 1e+19, 1e+20, 1e+21], "seebeck_coefficient_microvolt_per_K": {"300 K": [771, 572, 374, 181], "600 K": [846, 648, 450, 253], "900 K": [887, 689, 491, 293]}, "seebeck_coefficient_with_scattering_by_density_of_states_microvolt_per_K": {"300 K": [742, 544, 346, 157], "600 K": [814, 616, 418, 222], "900 K": [858, 660, 462, 266]}, "seebeck_coefficient_by_axis_microvolt_per_K": {"a": {"300 K": [777, 579, 381, 188], "600 K": [857, 659, 460, 264], "900 K": [901, 702, 504, 307]}, "c": {"300 K": [763, 565, 366, 173], "600 K": [830, 632, 433, 236], "900 K": [864, 666, 468, 270]}}, "conductivity_over_relaxation_time_1e18_per_ohm_m_s": {"300 K": [0.0074, 0.074, 0.75, 7.8], "600 K": [0.0081, 0.081, 0.81, 8.2], "900 K": [0.0082, 0.082, 0.82, 8.3]}, "conductivity_over_relaxation_time_by_axis_1e18_per_ohm_m_s": {"a": {"300 K": [0.0063, 0.063, 0.63, 6.7], "600 K": [0.0073, 0.073, 0.73, 7.5], "900 K": [0.0079, 0.079, 0.79, 8.0]}, "c": {"300 K": [0.0098, 0.098, 0.98, 10], "600 K": [0.0097, 0.097, 0.97, 9.6], "900 K": [0.009, 0.09, 0.9, 8.9]}}, "fermi_level_below_the_valence_band_top_eV": {"300 K": [-0.17, -0.11, -0.05, 0.03], "600 K": [-0.38, -0.26, -0.14, -0.01], "900 K": [-0.61, -0.44, -0.26, -0.07]}, "conductivity_mass_in_electron_masses": {"300 K": [3.8, 3.8, 3.8, 3.6], "600 K": [3.5, 3.5, 3.5, 3.4], "900 K": [3.4, 3.4, 3.4, 3.4]}, "seebeck_mass_in_electron_masses": {"300 K": [8.6, 8.6, 8.5, 8.1], "600 K": [7.7, 7.7, 7.7, 7.5], "900 K": [7.0, 7.1, 7.0, 6.9]}, "highest_power_factor_over_relaxation_time_1e10_W_per_m_K2_s": {"300 K": 26, "600 K": 53, "900 K": 71}, "doping_at_that_power_factor_per_cm3": {"300 K": 1e+21, "600 K": 1e+21, "900 K": 1e+21}, "seebeck_coefficient_at_that_power_factor_microvolt_per_K": {"300 K": 181, "600 K": 253, "900 K": 293}, "gap_of_these_bands_eV": 4.43}, "ground_state": {"method": "r²SCAN", "program": "dft", "energy_above_hull_meV_per_atom": 0, "magnetic_order": "none"}, "notes_on_the_results": {"notes": ["The bands are r²SCAN's, corrected by a fit to HSE06's own levels at 62 k-points. Near the edges the fit misses a point that is left out of it by about 1 meV, on average.", "The bands have a gap of 4.43 eV, against a gap of 2.82 eV in r²SCAN with spin–orbit coupling.", "Within 0.3 eV of their top, the valence bands have maxima at Γ (one valley), at Γ (one valley, 0.03 eV lower) and at A (one valley, shared by 2 bands, 0.17 eV lower). Valleys with a barrier of under 15 meV between them count as one.", "The highest power factor is sought among the dopings of 10¹⁷ to 10²¹ per cm³ that give the coefficient the carriers' own sign, and leave the Fermi level within 0.5 eV of the gap. At 300, 600 and 900 K it is still rising at one of those limits."]}, "run_times": {"this_property": ["r²SCAN+SOC single point with band energies, 2 runs (8 atoms, 192 k-points): 4 s (bands at 57 k-points) and 7 s (bands at 71 k-points) on 16 vCPUs (AMD EPYC).", "r²SCAN+SOC single point with band energies, 3 runs (8 atoms, 192 k-points): from 6 s (bands at 7 k-points) to 10 s (bands at 14 k-points) on 4 vCPUs, summing to 26 s.", "Gaussian-process model of a hybrid's correction to the bands, 3 runs: 1 s each on 4 vCPUs (AMD EPYC), summing to 3 s.", "HSE06+SOC single point with band energies, 2 runs (8 atoms, 108 k-points, light settings): 2.3 min (bands at 20 k-points) and 3.2 min (bands at 28 k-points) on 16 vCPUs (AMD EPYC).", "BoltzTraP2, band interpolation and Boltzmann transport (8 atoms, 5 bands, 134 irreducible k-points): 7 s on 4 vCPUs (AMD EPYC).", "BoltzTraP2, band interpolation and search for valleys (8 atoms, 5 bands, 134 irreducible k-points): 4 s on 4 vCPUs (AMD EPYC).", "Together these used 93 vCPU-minutes."]}}